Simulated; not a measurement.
{"formula": "C16H36I8N4O4Pb3", "space_group": "P-1", "property": "orbital make-up of the electronic states", "method": {"name": "r²SCAN+rVV10, with Löwdin's projections of the states", "program": "our DFT code", "known_error": "In our tests on 61 crystals, our DFT code and VASP agreed within 0.05 eV on a centre and 1 point on a share nine times in ten, but another choice of orbitals often changes a share by 10 to 60% of itself, and typically moves a centre by 0.1 eV, or by 0.3 for an early metal's d and 0.7 for a metal's p."}, "notes": ["Our DFT code projects the states on free atoms' orbitals, made orthogonal by Löwdin's method, and our own script averages over energy, so counts and shares are approximate.", "A shell's centre is the mean energy of the middle 80% of its filled states, over all its element's atoms, and its marks are the means around their 10% and 90% points. Its count includes its share of the bonds, so a formally empty shell has one too.", "Energies are from the valence-band top, and states are counted down to −12 eV, or −17 for Pb 6s. A shell may have gaps between its marks, so its centre is a mean and needn't be a level. Weight in a distant band can pull a mark far out, and the centre too.", "The shares of the highest filled and the lowest empty state are means over any states that are degenerate with them. Those within 0.3 eV can differ, since a flatter band nearby can outweigh that state.", "The rest of the states lies in shells that aren't named, such as most elements' outer s, or in no orbital, as between the atoms.", "These states are calculated without spin–orbit coupling, which would split I 5p and Pb 6p.", "The remaining notes are on the crystal's structure and ground state.", "The gap in r²SCAN+rVV10 is typically 20 to 30% too narrow, by our tests.", "With spin–orbit coupling a gap in r²SCAN+rVV10 is usually too narrow, so it needn't be nearer the real one than the gap without."], "caution": "Some of these results are doubtful; see the notes after them.", "values": {"filled_shells": {"N 2p": {"electrons_per_atom": 2.9, "centre_eV": -6.14, "lower_mark_eV": -10.2, "upper_mark_eV": -1.1}, "H 1s": {"electrons_per_atom": 0.6, "centre_eV": -5.86, "lower_mark_eV": -9.6, "upper_mark_eV": -3.3}, "Pb 6s": {"electrons_per_atom": 2.0, "centre_eV": -6.73, "lower_mark_eV": -8.8, "upper_mark_eV": -1.3}, "Pb 6p": {"electrons_per_atom": 1.5, "centre_eV": -3.12, "lower_mark_eV": -11.2, "upper_mark_eV": -1.5}, "C 2p": {"electrons_per_atom": 2.8, "centre_eV": -5.97, "lower_mark_eV": -8.8, "upper_mark_eV": -3.8}, "O 2p": {"electrons_per_atom": 4.4, "centre_eV": -4.15, "lower_mark_eV": -8.0, "upper_mark_eV": -1.3}, "I 5p": {"electrons_per_atom": 5.4, "centre_eV": -1.18, "lower_mark_eV": -2.4, "upper_mark_eV": -0.4}}, "shares_within_0.3_eV_of_the_valence_band_top_percent": {"I 5p": 82, "Pb 6s": 13, "O 2p": 1, "C 2p": 1, "Pb 6p": 1, "N 2p": 1, "the rest": 1}, "shares_within_0.3_eV_of_the_conduction_band_bottom_percent": {"Pb 6p": 65, "I 5p": 18, "C 2p": 3, "H 1s": 2, "O 2p": 1, "the rest": 11}, "shares_of_the_highest_filled_state_percent": {"I 5p": 81, "Pb 6s": 15, "O 2p": 2, "C 2p": 1, "the rest": 1}, "shares_of_the_lowest_empty_state_percent": {"Pb 6p": 60, "I 5p": 21, "H 1s": 3, "C 2p": 3, "the rest": 12}}, "structure": {"cell": {"a": 9.1, "b": 10.083, "c": 12.058, "alpha": 66.56, "beta": 76.84, "gamma": 88.65}, "sites": [["N", "2i", 0.3449, 0.8477, 0.583], ["N", "2i", 0.4572, 0.2928, 0.0483], ["H", "2i", -0.0164, 0.6933, 0.706], ["H", "2i", 0.1471, 0.8804, 0.5166], ["H", "2i", 0.1397, 0.9244, 0.6478], ["H", "2i", 0.1311, 0.6645, 0.7859], ["H", "2i", 0.2288, 0.3308, 0.0911], ["H", "2i", 0.3523, 0.4193, 0.1402], ["H", "2i", 0.3493, 0.4827, 0.9797], ["H", "2i", 0.3553, 0.5048, 0.5945], ["H", "2i", 0.3477, 0.5575, 0.7203], ["H", "2i", 0.3514, 0.0731, 0.519], ["H", "2i", 0.3703, 0.7618, 0.4472], ["H", "2i", 0.3788, 0.8399, 0.895], ["H", "2i", 0.378, 0.8184, 0.669], ["H", "2i", 0.4148, 0.0078, 0.4008], ["H", "2i", 0.4458, 0.8206, 0.0594], ["H", "2i", 0.363, 0.218, 0.9398], ["H", "2i", 0.4898, 0.6417, 0.1453], ["H", "2i", 0.4803, 0.2701, 0.4738], ["Pb", "1a", 0, 0, 0], ["Pb", "2i", 0.0147, 0.3402, 0.6818], ["C", "2i", 0.106, 0.6959, 0.6944], ["C", "2i", 0.176, 0.8465, 0.6067], ["C", "2i", 0.3198, 0.5875, 0.6299], ["C", "2i", 0.3403, 0.3873, 0.0664], ["C", "2i", 0.3977, 0.7324, 0.5373], ["C", "2i", 0.4189, 0.9935, 0.4946], ["C", "2i", 0.4587, 0.7672, 0.8709], ["C", "2i", 0.5278, 0.7398, 0.0602], ["O", "2i", 0.1598, 0.5921, 0.6444], ["O", "2i", 0.4665, 0.7444, 0.7753], ["I", "2i", 0.0509, 0.6687, 0.0479], ["I", "2i", 0.1877, 0.957, 0.2166], ["I", "2i", 0.231, 0.4385, 0.3976], ["I", "2i", 0.2812, 0.1228, 0.7577]], "relaxed_in": "r²SCAN+rVV10", "starting_structure": "a measured one from the Crystallography Open Database"}, "ground_state": {"method": "r²SCAN+rVV10", "program": "our DFT code", "energy_above_hull_meV_per_atom": 136, "magnetic_order": "none"}, "notes_on_the_results": {"notes": ["What a shell has below the lowest energy that is counted, as in the 2s bands of N, O and F, is left out, so its count can be short. That limit may run through a band here, so the marks and centres of N 2p and Pb 6p may depend on it.", "The remaining notes are on the crystal's structure and ground state.", "The ground state's band edges weren't searched for again with spin–orbit coupling, so its gap with that may be too wide."]}, "run_times": {"this_property": ["Our DFT code, r²SCAN+rVV10 single point with density of states (71 atoms, 3×3×3 k-mesh, 252-point k-mesh for the density of states): 8.9 min on 16 vCPUs (AMD EPYC)."]}}